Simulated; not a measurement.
{"step": "SiHCH3* → SiCH3* + H*", "face": "NiSi(010)", "about": "Part of a network of reactions for the thermal atomic layer deposition of NiSi on itself. The slab was cut from the crystal at rev-vdW-DF2's lattice (a = 5.156, b = 3.364, c = 5.600 Å), and is 6.7 Å thick, with its lowest 40% of atoms held and Ni and Si outermost. In rev-vdW-DF2 its surface energy is 16% above that of the lowest face that was tried, (111), at chemical potentials midway between those of the film's equilibria with its two neighbouring solids. In rev-vdW-DF2's tests of this slab with Cl, CO and an adatom, a finer k-mesh than the energies' moved an energy of adsorption by up to 0.01 eV (0.9%), a wider cell (where the site was the same) by 0.05 eV (3.9%), and more held layers by 0.03 eV (2.3%), where the percentages are of those energies' mean size. Large adsorbates in the wide cell also shift the top atoms sideways, by up to 0.5 Å, which those tests don't cover. ", "method": "Plane-wave PAW DFT in our DFT code. rev-vdW-DF2 made the structures and vibrations, from starts that learned potentials proposed, and r²SCAN+rVV10, optB88-vdW and RPBE are single points on those structures. optB88-vdW is close kin to rev-vdW-DF2, so their agreement shows little, and RPBE has no dispersion, so it binds large fragments too weakly. A star marks what is adsorbed. Each fragment is alone in its cell on a clean face, where a film that grows is crowded and rough. Energies are electronic, with no zero-point energy unless they say so. The slab is Ni40Si40, with its lowest 32 atoms held, in a cell of 1.16 nm² by 22.5 Å, with a dipole correction. Its k-mesh is 2×2 shifted for structures and 3×3 shifted for energies, which are extrapolated from a Gaussian smearing of 0.2 eV. Each energy had a search for lower electronic states. rev-vdW-DF2's also tested for a magnet, and the other methods have spin only where it found one. Wavenumbers are with the slab held still, so by the reduced mass the stretch of a bond to one of its atoms is too low, by up to about half where that atom is much the lighter. Reactants and products are each at their lowest found, and apart, from runs that aren't among those timed here. Atoms count as bonded within 1.22 times the sum of their covalent radii plus 0.1 Å, and hollows of different stacking aren't told apart.", "search": "The learned potential PET-MAD began 18 scans and 40 guesses with the bonds half made, and refined the lowest, which it also tried at 24 other places. Another learned potential climbed from 32 copies of the lowest tops. DFT tried 3 of the lowest paths, and a lower one may exist. Moves between sites and conformers are taken to be faster than the step. One calculator jumped between all these structures, which is the likely cause of any warning on its trajectory's energy.", "known_errors": ["Against 15 barriers of small molecules on Ru, Rh, Ir and NiAl, derived from measurements (three are those of functionals that match molecular beams, one of them RPBE), the mean absolute error was 0.41 eV (46% of the mean size) in rev-vdW-DF2, 0.50 (55%) in r²SCAN+rVV10, 0.35 (39%) in optB88-vdW and 0.16 (18%) in RPBE. On average rev-vdW-DF2 put the 7 from the gas 0.56 eV (77%) too low, the 5 splittings on the surface 0.29 eV (31%) too low and the 3 recombinations 0.28 eV (22%) too high. In rev-vdW-DF2, 29 differences between them of over 0.2 eV (0.87 on average) were 58% off, and 86% had the right sign. So rev-vdW-DF2 missed our pass mark (0.2 eV and 25%, with differences under 50% off and 85% right in sign). RPBE met it. Trends between faces are barely tested. No measured case had a halogen, a precursor or a large ligand, or was on Mo or a silicide.", "A random 162 steps were searched again on PET-MAD alone, about three times as hard and from another seed. In rev-vdW-DF2 its top was over 0.1 eV lower (about 14% of a typical barrier) in 24, and that much higher in 11. Only 10 of the lower ones were converged saddles that lead to the products, and those were at most 0.5 eV lower.", "As a test of the program alone, VASP made r²SCAN+rVV10 single points on the same structures for 1099 steps of smaller fragments without spin. Its barriers differed from our DFT code's by a mean 0.004 eV (0.6% of their mean size), and by at most 0.03."], "outcome": "In DFT a rough band between a minimum of the reactants and one of the products showed no saddle above both, so the top is the highest minimum on it.", "top_above_the_reactants_eV": {"rev-vdW-DF2": 0.13, "r²SCAN+rVV10": 0.16, "optB88-vdW": 0.15, "RPBE": 0.15, "range": "0.03 eV, 20% of their mean size (0.03 eV without RPBE)"}, "reaction_energy_eV": {"rev-vdW-DF2": -0.18, "r²SCAN+rVV10": -0.15, "optB88-vdW": -0.17, "RPBE": -0.17, "range": "0.03 eV, 18% of their mean size (0.03 eV without RPBE)", "signs": "agree"}, "rates": {"about": "By transition-state theory, at kT/h over the highest in free energy of the top and the two sides, with no tunnelling, diffusion or count of equivalent paths. Where two fragments meet, a constant is per site, and is to be multiplied by both coverages. The adsorbate's atoms vibrate harmonically on a rigid slab, with imaginary modes and those under 50 cm⁻¹ raised to that, which understates the entropy of what is loosely bound.", "°C": [200, 300, 400], "forward": {"rev-vdW-DF2_zero_point_change_to_the_top_eV": -0.03, "rev-vdW-DF2_prefactor_over_the_top_at_300_°C_per_s": "1.5e+13", "log10_rate_constant_per_s": {"rev-vdW-DF2": [12.0, 12.3, 12.5], "r²SCAN+rVV10": [11.7, 12.0, 12.3], "optB88-vdW": [11.8, 12.1, 12.4], "RPBE": [11.8, 12.1, 12.4], "range": [0.3, 0.3, 0.2], "range_without_RPBE": [0.3, 0.3, 0.2]}}, "backward": {"rev-vdW-DF2_zero_point_change_to_the_top_eV": 0.0, "rev-vdW-DF2_prefactor_over_the_top_at_300_°C_per_s": "7.2e+12", "log10_rate_constant_per_s": {"rev-vdW-DF2": [9.6, 10.2, 10.7], "r²SCAN+rVV10": [9.6, 10.2, 10.6], "optB88-vdW": [9.5, 10.1, 10.6], "RPBE": [9.5, 10.1, 10.6], "range": [0.1, 0.1, 0.1], "range_without_RPBE": [0.1, 0.1, 0.1]}}}, "in_rev-vdW-DF2": {"apart": {"SiHCH3*": "Si to 1 Ni and 2 Si; H to 1 Ni", "SiCH3*": "Si to 2 Ni and 2 Si", "H*": "H to 1 Si"}, "along_the_path": {"before": {"eV_against_the_top_on_the_structures_mesh": 0.0, "parting_Si5–H6_Å": 1.85, "bonded": "Si to 1 Ni and 2 Si; H to 1 Si"}, "top": {"eV_against_the_top_on_the_structures_mesh": 0.0, "parting_Si5–H6_Å": 1.85, "bonded": "Si to 1 Ni and 2 Si; H to 1 Si"}, "after": {"eV_against_the_top_on_the_structures_mesh": -0.36, "parting_Si5–H6_Å": 3.26, "bonded": "Si to 2 Ni and 2 Si; H to 1 Si"}}, "at_the_top": {"bonds_to_the_slab_Å": {"Si5–Ni(s)": [2.24], "Si5–Si(s)": [2.34, 2.5], "H6–Si(s)": [1.62]}, "own_bonds_Å": {"C1–H2": 1.1, "C1–H3": 1.1, "C1–H4": 1.1, "C1–Si5": 1.89, "Si5–H6": 1.85}, "bader_charge_e": -0.19, "bader_charges_e": {"C1": -0.71, "H2": 0.03, "H3": 0.04, "H4": 0.04, "Si5": 1.08, "H6": -0.67}, "work_function_eV": {"clean": 5.01, "with_it": 4.55}, "d_band_centre_of_the_bonded_atoms_when_clean_eV": -1.77, "largest_move_of_a_slab_atom_Å": 0.13, "wavenumbers_cm-1": "92 101 127 146 230 321 591 674 706 747 827 1209 1393 1395 1546 2939 3023 3035", "structure_Å": "C1 0.00 0.00 3.26; H2 -0.99 -0.14 3.72; H3 0.39 0.99 3.54; H4 0.70 -0.77 3.62; Si5 -0.11 -0.06 1.38; H6 -0.73 -1.80 1.35; Si(s) 0.16 -2.15 0.03; Si(s) -1.96 0.54 0.08; Ni(s) 1.58 -0.39 -0.06"}}, "notes": ["Another path has a saddle in rev-vdW-DF2, at +0.28 eV from this top."], "run_times": ["a search for a fragment's poses with the learned potential PET-MAD (86 atoms): 165 s on 16 vCPUs (AMD EPYC).", "a search for a step's saddles with the learned potential PET-MAD (86 atoms): 1,471 s on 16 vCPUs (AMD EPYC).", "rev-vdW-DF2 search for a saddle and its ends in our DFT code, with the learned potential PET-MAD choosing the steps, 2 runs (86 atoms): 359 to 1,407 s each on 16 vCPUs (AMD EPYC).", "rev-vdW-DF2 relaxation of a slab in our DFT code (80 atoms): 40 s on 16 vCPUs (Intel Xeon).", "rev-vdW-DF2 single point on a slab in our DFT code, with a search for lower electronic states, 3 runs (80 to 86 atoms): 25 to 845 s each on 16 vCPUs (AMD EPYC, Intel Xeon).", "r²SCAN+rVV10 single point on a slab in our DFT code, with a search for lower electronic states, 2 runs (80 to 86 atoms): 136 to 243 s each on 16 vCPUs (AMD EPYC, Intel Xeon).", "optB88-vdW single point on a slab in our DFT code, with a search for lower electronic states, 2 runs (80 to 86 atoms): 48 to 84 s each on 16 vCPUs (Intel Xeon).", "RPBE single point on a slab in our DFT code, with a search for lower electronic states, 2 runs (80 to 86 atoms): 28 to 40 s each on 16 vCPUs (AMD EPYC).", "searches for saddles and their ends with a learned potential, and not DFT (86 atoms): 20 s on one shared H100.", "rev-vdW-DF2 force constants of an adsorbate by finite differences in our DFT code (86 atoms): 517 s on 16 vCPUs (AMD EPYC)."]}